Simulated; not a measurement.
{"formula": "W2MoSe2S4", "space_group": "P-6m2", "property": "self-trapping of a carrier as a small polaron", "of": {"carrier": "electron"}, "method": {"name": "r²SCAN+rVV10 supercell at one k-point, searched from several distortions in PBEsol, with the carrier's self-interaction avoided by taking its energy from an orbital of the distorted, neutral cell and its forces from a run with a twentieth of it", "program": "VASP 6.6.1, with our DFT code for the permittivities", "known_error": "In 34 cases in oxides and halides, of which only three were free holes, it agreed with measurement on whether a carrier traps itself."}, "notes": ["A starting distortion around a single atom was calculated for Mo and W, and for no other element.", "Only a few of the crystal's bonds and sites were distorted, so a trap elsewhere isn't ruled out.", "The values leave out spin–orbit coupling.", "The remaining notes are on the crystal's structure and ground state.", "The gap in r²SCAN+rVV10 is typically 20 to 30% too narrow, by our tests."], "values": {"trapping_energy_eV": 0.0}, "structure": {"cell": {"a": 3.21, "c": 19.655}, "sites": [["W", "2g", 0, 0, 0.327], ["Mo", "1c", "1/3", "2/3", 0], ["Se", "2g", 0, 0, 0.086], ["S", "2h", "1/3", "2/3", 0.2481], ["S", "2h", "1/3", "2/3", 0.4058]], "relaxed_in": "r²SCAN+rVV10", "starting_structure": "a calculated one from the Alexandria database"}, "ground_state": {"method": "r²SCAN+rVV10", "program": "our DFT code", "energy_above_hull_meV_per_atom": 20, "magnetic_order": "none"}, "notes_on_the_results": {"notes": ["The supercell has 81 atoms, and its images lie 9.6 Å apart. In that cell, at one mean-value k-point, away from Γ, VASP relaxed three starting distortions with PBEsol, in which none bound the electron, and then the likeliest of them with r²SCAN+rVV10. In r²SCAN+rVV10, at that k-point, the undistorted cell's lowest empty orbital is 51% on Mo, 27% on W, 14% on Se and 7% on S, counting only what lies within spheres about the atoms, which would miss much of it if it is s-like.", "No self-trapped electron was found. From the likeliest starting structure it spread too far to count as localised in both functionals, even when the forces that it exerts on the atoms were artificially increased. So the trapping energy is given as 0. A large polaron, wider than the cell, isn't ruled out."]}, "run_times": {"this_property": ["Our DFT code, r²SCAN single point, 2 runs (9 atoms): 16 s (98 k-points) and 18 s (288 k-points) on 4 vCPUs (AMD EPYC).", "Our DFT code, r²SCAN single point with band energies, 3 runs (9 atoms, 98 k-points): from 13 s (bands at 28 k-points) to 22 s (bands at 67 k-points) on 4 vCPUs (AMD EPYC), summing to 48 s.", "Our DFT code, r²SCAN DFPT Γ-point phonons, permittivity and Born charges with their ground state (9 atoms, 200 k-points, further k-points of its own for the field's response): 52 s on 16 vCPUs (Intel Xeon).", "pydefect, finite-size charge corrections: 5 s on 4 vCPUs (AMD EPYC)."]}}